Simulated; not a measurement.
{"formula": "Y3Ir2Au", "space_group": "P4/mmm", "property": "electric field gradients and quadrupole couplings", "method": {"name": "r²SCAN", "program": "dft", "known_error": "These runs use the DFT code's usual PAW data, as the ground state did."}, "notes": ["The gradients are for atoms at rest. Vzz is the tensor's principal value of largest size. A coupling is the size of eQVzz/h, for the isotope's tabulated quadrupole moment Q (Stone, IAEA, INDC(NDS)-0833, 2021). A site's number counts its element's sites in the structure's order.", "Spin–orbit coupling is left out, which can move the gradients at and beside Ir and Au. In our tests it moved some heavy elements' by next to nothing, and Bi's in Bi₂Se₃ by over half.", "The gradients are those of the magnetic state, whose order, uneven filling of the orbitals or slight distortion can give a site a gradient or an asymmetry that the structure's symmetry forbids. Where it makes a site's atoms differ, the largest is given. An NQR line leaves out the hyperfine field of that order, which would split it."], "caution": "Some of these results are doubtful; see the notes after them.", "structure": {"cell": {"a": 3.418, "c": 10.776}, "sites": [["Y", "1a", 0, 0, 0], ["Y", "2g", 0, 0, 0.3188], ["Ir", "2h", 0.5, 0.5, 0.1625], ["Au", "1d", 0.5, 0.5, 0.5]], "relaxed_in": "r²SCAN", "starting_structure": "a calculated one from the Alexandria database"}, "values": {"sites": {"Y1": {"Vzz_1e21_V_per_m2": -1.18, "asymmetry": 0.0}, "Y2": {"Vzz_1e21_V_per_m2": -1.43, "asymmetry": 0.0}, "Ir": {"Vzz_1e21_V_per_m2": null}, "Au": {"Vzz_1e21_V_per_m2": 3.44, "asymmetry": 0.0, "Vzz_axis": "along c", "isotope": "197Au", "quadrupole_coupling_size_MHz": 45.6, "highest_NQR_line_MHz": 22.8}}}, "ground_state": {"method": "r²SCAN", "program": "dft", "energy_above_hull_meV_per_atom": 4, "magnetic_order": "antiferromagnetic", "kind_of_order_is_decided_in_this_method": false}, "notes_on_the_results": {"notes": ["In 10²¹ V/m², Vzz comes out as −0.25 (asymmetry 0.00) at Ir. That isn't given as a value, since it changes much with the k-points.", "At Au, a coarser mesh of k-points changes the gradient by 19%.", "By Löwdin's projections in the DFT code, Au's d orbitals hold 9.63 electrons, and dxy + dx²−y² − (dxz + dyz)/2 − dz² is 0.00, with z along the axis of Vzz. These counts move charge from anions to cations, so they compare only between sites with like neighbours, and to about 0.03 electron. A positive imbalance makes Vzz more positive, but uneven p orbitals, which aren't counted, often outweigh it.", "The gradient at Au is less sure than the known error says. Those of linear gold(I) were 11 to 38% too small, and those of square-planar gold(III) up to 1.9 mm/s off, most of all where the measured one is near zero.", "At Y1 and Y2, a coarser mesh of k-points may change the gradient by up to a quarter, or by 0.04 × 10²¹ V/m² where it is small.", "The remaining notes are on the crystal's structure and ground state.", "The magnetic order is undecided, since the lowest states are too close to rank with confidence. DFT often gives a metal weak moments that the real one lacks, so this one's may not be real."]}, "run_times": {"this_property": ["r²SCAN single point with electric field gradients (6 atoms, 3,240 k-points, spin-polarised): 2.4 min on 4 vCPUs (Intel Xeon).", "r²SCAN single point with electric field gradients on a coarser k-mesh as a check (6 atoms, 1,452 k-points, spin-polarised): 2.7 min on 4 vCPUs (Intel Xeon).", "r²SCAN single point (6 atoms, 726 k-points, spin-polarised): 99 s on 4 vCPUs (AMD EPYC).", "Together these used 27 vCPU-minutes."]}}